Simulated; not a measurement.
{"formula": "Hf3Ni2Ru", "space_group": "P4/mmm", "property": "Bader charges", "method": {"name": "r²SCAN, with Bader's analysis of the density", "program": "our DFT code", "known_error": "In our tests on over 100 crystals, our DFT code's and VASP's mean charges of an element differed by 0.01 e in the median, and by about 0.3 e at most, in perchlorates, where our DFT code's match a calculation with all the electrons."}, "notes": ["Sites are numbered by element in the order of the structure's list, and are given only where an element's atoms differ by 0.05 e or more.", "A Bader charge is not an oxidation state: in a salt it's usually smaller, and in an alloy it also counts how the atoms share the space.", "Our own script averages the atoms' charges, and gives any maximum of the density on a bond between two like atoms of a non-metal or metalloid to those atoms.", "Electrons between the atoms, as in an electride, count as an atom's unless the density has a maximum there.", "The values leave out spin–orbit coupling."], "structure": {"cell": {"a": 3.171, "c": 9.659}, "sites": [["Hf", "1a", 0, 0, 0], ["Hf", "2g", 0, 0, 0.3297], ["Ni", "2h", 0.5, 0.5, 0.1706], ["Ru", "1d", 0.5, 0.5, 0.5]], "relaxed_in": "r²SCAN", "starting_structure": "a calculated one from the Alexandria database"}, "values": {"mean_charges_e": {"Hf": 1.46, "Ni": -1.38, "Ru": -1.63}, "charges_of_unlike_sites_e": {"Hf1": 1.4, "Hf2": 1.49}, "mean_basin_volumes_Å3": {"Hf": 13.8, "Ni": 17.5, "Ru": 20.7}}, "ground_state": {"method": "r²SCAN", "program": "our DFT code", "energy_above_hull_meV_per_atom": 90, "magnetic_order": "none"}, "run_times": {"this_property": ["Our DFT code, r²SCAN single point with Bader charges (6 atoms, 968 k-points): 22 s on 4 vCPUs (AMD EPYC)."]}}